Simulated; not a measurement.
{"formula": "Li2BeI4", "space_group": "I-42m", "property": "band gap", "method": {"name": "HSE06, without phonons or spin–orbit coupling, but for the values that name the coupling", "program": "dft"}, "notes": ["The change that spin–orbit coupling makes to the gap is from HSE06 made self-consistent with it."], "structure": {"cell": {"a": 6.329, "c": 11.492}, "sites": [["Li", "4d", 0, 0.5, 0.25], ["Be", "2a", 0, 0, 0], ["I", "8i", 0.2282, 0.2282, 0.1141]], "relaxed_in": "r²SCAN+rVV10", "starting_structure": "a calculated one, made by putting other elements into a structure from the Materials Project or the Crystallography Open Database and relaxing it with the learned potential PET-OMat"}, "values": {"band_gap_eV": 5.31, "gap_type": "direct", "valence_top_at": "Γ", "conduction_bottom_at": "Γ", "least_direct_gap_eV": 5.31, "band_gap_with_spin_orbit_eV": 4.95, "least_direct_gap_with_spin_orbit_eV": 4.95}, "ground_state": {"method": "r²SCAN+rVV10", "program": "dft", "energy_above_hull_meV_per_atom": 12, "band_gap_eV": 4.75, "band_gap_with_spin_orbit_eV": 4.42, "magnetic_order": "none"}, "notes_on_the_results": {"on_the_method": {"known_error": "In our tests on ten ionic halides to which it gave 4 to 6 eV, HSE06 was 1.1 to 2.6 eV narrower than the measured band gap."}}, "run_times": {"this_property": ["HSE06 single point with band energies (7 atoms, 3×3×3 k-mesh, bands at 9 k-points): 15 s on 16 vCPUs (AMD EPYC).", "HSE06 single point (7 atoms, 16 k-points): 7 s on 16 vCPUs (AMD EPYC).", "HSE06+SOC single point (7 atoms, 16 k-points): 20 s on 16 vCPUs (AMD EPYC).", "Together these used 11 vCPU-minutes."]}}